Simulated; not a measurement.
{"formula": "Li4SrP2", "space_group": "R-3m", "property": "point defect", "of": {"defect": "interstitial H"}, "method": {"name": "DD-RSH-CAM supercell at one k-point, with the atoms held where r²SCAN left them after a search in PBEsol, and corrected for its size", "program": "VASP 6.6.1, with our DFT code for the band gap and the permittivities, and pydefect 0.10.1 for the correction", "known_error": "Hydrogen's levels were 0.13 eV from measured ones on average in eight semiconductors."}, "notes": ["Charges from +1 to −1 were calculated, in a supercell of 49 atoms whose images lie 10.2 Å apart. There, at one mean-value k-point, away from Γ, VASP relaxed nine defect structures with PBEsol, and then, with r²SCAN, the best at each charge that the defect held. A relaxation stops, often at its first step in the second functional, once it is predicted to gain under 4 meV more in the first or 8 meV in the second, and that gain is counted. One that runs out of steps may have up to 50 meV left. The size correction (after Kumagai and Oba) uses a static permittivity of 13.2 to 17.6 by axis.", "Only its likeliest places were calculated, so a lower one may have been missed. Only the nearest neighbours are listed, so longer bonds may be left out.", "The remaining notes are on the crystal's structure and ground state.", "The gap in r²SCAN is typically 20 to 30% too narrow, by our tests."], "caution": "Some of these results are doubtful; see the notes after them.", "values": {"host_band_gap_eV": 1.94, "stable_charges": [1, -1], "transition_levels": [{"charges": "+1/-1", "above_valence_band_eV": 1.06, "below_conduction_band_eV": 0.88}]}, "structure": {"cell": {"a": 4.284, "c": 23.526}, "sites": [["Li", "6c", 0, 0, 0.1377], ["Li", "6c", 0, 0, 0.4298], ["Sr", "3a", 0, 0, 0], ["P", "6c", 0, 0, 0.2458]], "relaxed_in": "r²SCAN", "starting_structure": "a calculated one from the Materials Project"}, "ground_state": {"method": "r²SCAN", "program": "our DFT code", "energy_above_hull_meV_per_atom": 0, "magnetic_order": "none"}, "notes_on_the_results": {"notes": ["VASP then ran DD-RSH-CAM on three of the defect's structures and on the perfect cell, with the atoms held. Those are the states that were stable in r²SCAN or might become so, and the hybrid hasn't tested any other charge. The valence-band top is the perfect cell's highest level, moved by r²SCAN's step from its k-point to the true top, and the gap of 1.9 eV is DD-RSH-CAM's by our DFT code. DD-RSH-CAM's share of exact exchange falls from 100% at short range to 15% at long range, which is the inverse of the crystal's electronic permittivity, and is half way between at 0.4 Å.", "As the Fermi level rises through the gap, the defect's charge goes from +1 to −1. (+1/−1) lies 1.06 eV above the valence-band top and 0.88 eV below the conduction-band bottom. It takes more than one electron at once (negative U), and there the charge 0 lies 0.51 eV higher.", "Counting from the valence-band top, the study from r²SCAN's energies, in HSE06's gap of 1.7 eV, has (+1/−1) at 0.87 eV. That puts (+1/−1) 0.78 eV below HSE06's conduction-band bottom.", "At a charge of +1, it has 1 P at 1.46 Å. At a charge of −1, it has 3 Li at 1.70 to 2.02 Å.", "Not every starting structure settled in the search for a distortion that traps an electron at a charge of +1, so a lower state at a charge of 0 may have been missed."]}, "run_times": {"this_property": ["Our DFT code, r²SCAN DFPT permittivity and Born charges with their ground state (7 atoms, 196 k-points, further k-points of its own for the field's response): 11 s on 16 vCPUs (AMD EPYC).", "Our DFT code, RPA@r²SCAN dielectric matrix at one q-point with its ground state (7 atoms, 4 k-points, 1,119 empty bands, 150 eV screening cutoff): 5 s on 16 vCPUs (AMD EPYC).", "Our DFT code, DD-RSH-CAM single point (7 atoms, 196 k-points): 30 s on 16 vCPUs (Intel Xeon).", "Our DFT code, DD-RSH-CAM's screened stand-in single point with band energies (7 atoms, 196 k-points, bands at 1 k-point): 52 s on 16 vCPUs (Intel Xeon).", "Our DFT code, r²SCAN single point (7 atoms, 81 k-points): 5 s on 4 vCPUs (AMD EPYC).", "Our DFT code, HSE06 single point with band energies (7 atoms, 196 k-points, bands at 1 k-point): 28 s on 16 vCPUs (Intel Xeon).", "Our DFT code, r²SCAN single point with band energies (7 atoms, 196 k-points, bands at 4 k-points): 3 s on 4 vCPUs (AMD EPYC).", "Our DFT code, r²SCAN DFPT Γ-point phonons, permittivity and Born charges with their ground state (7 atoms, 196 k-points, further k-points of its own for the field's response): 18 s on 16 vCPUs (AMD EPYC).", "pydefect, finite-size charge corrections, 11 runs: 2 to 3 s each on 4 vCPUs (Intel Xeon), summing to 25 s.", "Its runs, timed or not, include those on the perfect crystal, and the semilocal search for the defect's structures."]}}